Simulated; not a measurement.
{"formula": "Ag2FeSnS4", "space_group": "I-42m", "property": "surface energy and band edges", "of": {"face": "(1 1 0)", "terminations": ["FeSnS2, with Ag2S2 at 1.96 Å beneath it as cut", "Ag2S2, with FeSnS2 at 1.96 Å beneath it as cut"]}, "method": {"name": "r²SCAN on a slab, with HSE06 for the band edges that are marked so", "program": "dft", "known_error": "Magnets with a gap are untested, and on ten faces of other crystals ionisation energies were on average 0.8 eV too low in r²SCAN and 0.4 eV off in HSE06, and up to 1.7 and 1.1 too low."}, "notes": ["The slab was started in the crystal's magnetic order, and no other was tried at the face.", "The band edges are the crystal's own, and leave out the face's states in the gap, which either side may hold.", "The moments are sizes, for each element's outermost atoms, however deep those lie. Each is within a sphere whose radius is about 0.4 of its atom's shortest bond, so a change in that bond at the face changes the value by that alone.", "The cut breaks 4.3 Ag–S (2.54 Å), 2.1 Fe–S (2.32 Å) and 2.1 Sn–S (2.44 Å) bonds per nm², for the two new faces together.", "The slab's two sides differ, so its energy and stress are their means, and any pair of numbers is in the order of the terminations.", "The slab's atoms weren't shaken in DFT, so any distortion that orders the orbitals at the face may have been missed. In our tests with a U on six faces whose ions have a choice of orbitals, shaking lowered two surface energies, by 12 and 23%.", "The slab is bare and stoichiometric. A learned potential (PET-OMat) chose its cut and starting positions, from which r²SCAN relaxed it, with its middle held. A reconstruction may have been missed.", "The values leave out spin–orbit coupling.", "The remaining notes are on the crystal's structure and ground state.", "r²SCAN can choose the wrong magnetic order, or give one to a crystal that really has none."], "caution": "Some of these results are doubtful; see the notes after them.", "structure": {"cell": {"a": 5.542, "c": 11.906}, "sites": [["Ag", "4d", 0, 0.5, 0.25], ["Fe", "2a", 0, 0, 0], ["Sn", "2b", 0, 0, 0.5], ["S", "8i", 0.2407, 0.2407, 0.1139]], "relaxed_in": "r²SCAN", "starting_structure": "a calculated one from the Materials Project", "slab": {"atoms": 80, "thickness_A": 19.6, "surface_cell": {"a": 7.13, "b": 13.18, "gamma": 83.5}}}, "values": {"mean_surface_energy_J_per_m2": 0.43, "ionisation_energy_eV": [5.94, 5.76], "electron_affinity_eV": [5.26, 5.08], "ionisation_energy_hse06_eV": [7.14, 6.76], "electron_affinity_hse06_eV": [5.43, 5.05], "filled_surface_states_above_valence_top_eV": 0.19, "empty_surface_states_below_conduction_bottom_eV": 0.3, "mean_tensile_surface_stress_averaged_over_directions_N_per_m": 0.4, "outer_atoms_move_out_from_slab_middle_A": [{"S": 0.15, "Sn": 0.22, "Fe": -0.6}, {"S": {"least": -0.06, "greatest": 0.06}, "Ag": -0.69}], "moment_within_spheres_of_topmost_atoms_μB": [{"Fe": 3.29}, {"Fe": 3.45}], "their_moment_within_spheres_in_the_crystal_μB": [{"Fe": 3.27}, {"Fe": 3.27}]}, "ground_state": {"method": "r²SCAN", "program": "dft", "energy_above_hull_meV_per_atom": 26, "magnetic_order": "antiferromagnetic"}, "notes_on_the_results": {"notes": ["The slab has a gap of at most 0.2 eV. That may be because its faces have states of their own or charge passes between them, but also because its d or f electrons have filled other orbitals than in the crystal, so all its values are doubtful.", "The remaining notes are on the crystal's structure and ground state.", "Without a U, the gap in r²SCAN of a compound with moments on an open d shell can be several times too narrow."]}, "run_times": {"this_property": ["The learned potential PET-OMat, first guess at the structure, which DFT may not use (16 atoms): 7 s on 4 vCPUs (Intel Xeon).", "The learned potential PET-OMat, screening and relaxations of candidate slabs, 3 runs (at most 96 atoms): from 1.8 min (1 face) to 7.2 min (13 faces) on 16 vCPUs, summing to 11 min.", "r²SCAN relaxation in a fixed cell, 10 runs (spin-polarised, cell with vacuum): from 41 s (32 atoms, 8 k-points, 5 steps) to 9.6 min (64 atoms, 16 k-points, 6 steps) on 16 vCPUs (AMD EPYC), summing to 38 min.", "r²SCAN relaxation in a fixed cell (96 atoms, 16 k-points, spin-polarised, cell with vacuum, 10 steps): 12 min on 32 vCPUs (AMD EPYC).", "r²SCAN single point, 23 runs (spin-polarised): from 16 s (16 atoms, 108 k-points) to 41 min (80 atoms, 40 k-points, cell with vacuum) on 16 vCPUs, summing to 1.9 h.", "r²SCAN single point, 2 runs (96 atoms, 36 k-points, spin-polarised, cell with vacuum): 14 to 28 min each on 32 vCPUs (Intel Xeon).", "r²SCAN single point with band energies, 5 runs (spin-polarised): from 15 s (16 atoms, 64 k-points, bands at 1 k-point) to 8.6 min (80 atoms, 12 k-points, bands at 17 k-points, cell with vacuum) on 16 vCPUs (AMD EPYC), summing to 20 min.", "r²SCAN single point with band energies (16 atoms, 25 k-points, bands at 1 k-point, spin-polarised): 23 s on 4 vCPUs (AMD EPYC).", "HSE06 single point with band energies (16 atoms, 25 k-points, bands at 5 k-points, spin-polarised): 76 s on 16 vCPUs (AMD EPYC).", "HSE06 single point, 3 runs (6 k-points, spin-polarised, cell with vacuum): from 3.8 min (32 atoms) to 12 min (48 atoms) on 16 vCPUs (AMD EPYC), summing to 20 min.", "Together these used 84 vCPU-hours.", "These runs were for 6 cuts of its faces together."]}}